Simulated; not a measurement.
{"formula": "Re2O7", "space_group": "P2_12_12_1", "property": "relaxed structure and ground state", "method": {"name": "r²SCAN+D3", "program": "dft", "in_general": "The crystal is relaxed with density functional theory in a plane-wave PAW code, using r²SCAN+D3, with spin. That is r²SCAN, a meta-GGA functional, with the D3(BJ) correction for dispersion forces. DFT starts from a learned potential's guess (PET-MAD or PET-OMat) where that lies near the starting structure, and from the starting structure too where the guess goes far. A few collinear magnetic orders are tried wherever a moment survives, and the relaxation keeps the starting symmetry unless such an order lowers it. All this is at 0 K, for perfectly ordered crystals, without zero-point energy, spin–orbit coupling or a Hubbard U. D3 adds an attraction between pairs of atoms, whose strength goes by their elements and their numbers of neighbours. It is used with Becke–Johnson damping and without its three-body term. D4 has one, but its pair terms differ too, since they depend on charges and have other fitted numbers. In the binding between layers, chains or molecules, that difference outweighed the triples in about half of 38 crystals that we compared. For some elements the pairs' strength can change abruptly with the number of neighbours, which put steps of up to 75 meV per atom in the energies of their measured crystals as we scaled the cells. Such steps turned up with Cr, Mn, Fe, Co, Ni, Ge, Mo, Tc, Ru, Pd, In, Sn, W, Re, Tl and Pb, though seldom with some of them."}, "notes": ["The dispersion term of r²SCAN+D3 can change abruptly with an atom's number of neighbours. As we scaled measured crystals' cells, this put steps of up to 8 meV per atom in the energies of some with Re. We didn't check this crystal or its elements' references for such a step. One could make its cell and energy wrong."], "caution": "Some of these results are doubtful; see the notes after them.", "structure": {"cell": {"a": 5.426, "b": 12.418, "c": 15.111}, "sites": [["Re", "4a", 0.0706, 0.2334, 0.1353], ["Re", "4a", 0.0719, 0.4781, 0.8714], ["Re", "4a", 0.17, 0.0272, 0.8574], ["Re", "4a", 0.1825, 0.7779, 0.1354], ["O", "4a", 0.0115, 0.2566, 0.2726], ["O", "4a", 0.0177, 0.5056, 0.7366], ["O", "4a", 0.0211, 0.213, 0.0263], ["O", "4a", 0.0129, 0.4467, 0.9783], ["O", "4a", 0.0492, 0.7335, 0.0409], ["O", "4a", 0.0298, 0.9875, 0.952], ["O", "4a", 0.0572, 0.2938, 0.6532], ["O", "4a", 0.0714, 0.0469, 0.3437], ["O", "4a", 0.2263, 0.0848, 0.6279], ["O", "4a", 0.2329, 0.8365, 0.3611], ["O", "4a", 0.2363, 0.4146, 0.3797], ["O", "4a", 0.2247, 0.6255, 0.3398], ["O", "4a", 0.2264, 0.8722, 0.6616], ["O", "4a", 0.2604, 0.342, 0.1355]], "relaxed_in": "r²SCAN+D3", "starting_structure": "a measured one from the Crystallography Open Database", "before_relaxation": {"space_group": "P2_12_12_1", "cell": {"a": 5.448, "b": 12.508, "c": 15.196}, "sites": [["Re", "4a", 0.0629, 0.2326, 0.1363], ["Re", "4a", 0.0656, 0.4749, 0.8697], ["Re", "4a", 0.1745, 0.0262, 0.8573], ["Re", "4a", 0.192, 0.7803, 0.1365], ["O", "4a", 0.011, 0.2522, 0.2725], ["O", "4a", 0.013, 0.5006, 0.7349], ["O", "4a", 0.017, 0.2157, 0.0273], ["O", "4a", 0.019, 0.4482, 0.9747], ["O", "4a", 0.033, 0.7372, 0.0437], ["O", "4a", 0.037, 0.9853, 0.9504], ["O", "4a", 0.042, 0.2904, 0.65], ["O", "4a", 0.079, 0.052, 0.3421], ["O", "4a", 0.217, 0.0837, 0.6313], ["O", "4a", 0.231, 0.8386, 0.3622], ["O", "4a", 0.234, 0.4191, 0.3822], ["O", "4a", 0.238, 0.6261, 0.3375], ["O", "4a", 0.245, 0.8753, 0.6628], ["O", "4a", 0.25, 0.3394, 0.1359]]}}, "values": {"volume_Å3_per_atom": 14.14, "density_g_per_cm3": 6.32, "formation_energy_eV_per_atom": -1.641, "band_gap_eV": 3.21, "least_direct_gap_eV": 3.24, "magnetic_order": "none"}, "measured": ["Measured at an unlisted temperature: a = 5.448 Å, b = 12.508 Å and c = 15.196 Å (Krebs et al., Inorganic Chemistry 8, 436, 1969; COD 4343785). The relaxed volume is 1.7% smaller. In the measured cell, the relaxed fractional coordinates put every atom within 0.11 Å of its measured place."], "notes_on_the_results": {"notes": ["Relaxed Re₂O₇: space group P2_12_12_1, 72 atoms in the primitive cell, 14.14 Å³ per atom, 6.32 g/cm³", "Neighbours: Re1 and Re2 have 6 O (3 at 1.69 to 1.76 and 3 at 2.09 to 2.14 Å) [ReO₆ octahedron, uneven bonds, angles 77 to 103°]. Re3 and Re4 have 4 O at 1.69 to 1.78 Å [ReO₄ tetrahedron, angles 106 to 113°]. O1, O2, O9, O10, O12 and O13 have 2 Re (1 at 1.76 to 1.78 and 1 at 2.09 to 2.14 Å) (145 to 153° apart). O3, O4, O5, O6, O7, O8, O11 and O14 have 1 Re at 1.69 to 1.70 Å. The shortest Re–Re distance is 3.68 Å.", "The strongest bonds, judged by their lengths, form layers, and the shortest contact between those is O–O at 2.90 Å.", "Formation energy: −1.641 eV per atom, from hcp Re (space group P6_3/mmc) and O₂ molecules.", "D3's coefficients for Re aren't steady in this crystal. As its lengths go from 85% to 102%, their change moves D3's energy by 15.7 meV per atom, by the program s-dftd3. In our tests of HSE06+D3, crystals in which it moved by over 8 meV per atom typically came out 2% larger in volume than in r²SCAN+rVV10, and others 3% smaller. So this cell and its energy may be false.", "Magnetism: no moments survive from a start with parallel spins.", "Band gap (r²SCAN+D3): 3.21 eV, indirect, from Γ to the zone-boundary point k = (0, 0.5, 0). At their nearest, the two edges' k-points lie 0.25 Å⁻¹ apart. The least direct gap is 3.24 eV, at Γ. Here k is in the reciprocal axes of the conventional cell."], "on_the_method": {"caveats": ["D3's coefficients for Re aren't steady in this crystal. As its lengths go from 85% to 102%, their change moves D3's energy by 15.7 meV per atom, by the program s-dftd3. In our tests of HSE06+D3, crystals in which it moved by over 8 meV per atom typically came out 2% larger in volume than in r²SCAN+rVV10, and others 3% smaller. So this cell and its energy may be false.", "D3's coefficients change steeply with this crystal's size, which may have given it a false cell, energy, modulus or magnetic order."]}}, "run_times": {"this_calculation": ["The learned potential PET-MAD, first guess at the structure, which DFT may not use (72 atoms): 17 s on 4 vCPUs (Intel Xeon).", "r²SCAN+D3 single point (72 atoms, 12 k-points, spin-polarised): 56 s on 16 vCPUs (Intel Xeon).", "r²SCAN+D3 relaxation, 2 runs (72 atoms): 71 s (12 k-points, 9 steps) and 77 s (40 k-points, 2 steps) on 16 vCPUs (AMD EPYC).", "r²SCAN+D3 single point with band energies, 2 runs (72 atoms, 12 k-points): 43 s (bands at 15 k-points) and 85 s (bands at 39 k-points) on 16 vCPUs (AMD EPYC).", "s-dftd3, D3 dispersion energies at several volumes (72 atoms): 1 s on 4 vCPUs (Intel Xeon).", "Together these used 90 vCPU-minutes."]}}